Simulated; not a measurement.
{"formula": "VMnFe2", "space_group": "P4/mmm", "property": "relaxed structure and formation energy", "method": {"name": "r²SCAN", "program": "dft", "known_error": "On magnetic metals in our tests, it missed measured formation enthalpies by 0.08 eV per atom and volumes by 2% on average. Its competing phases and elements may have used any of our builds. Put on one zero, their energies agreed within 0.13 meV per atom in nine of ten, but about one magnetic run in fifty ended in another state."}, "notes": ["A learned potential took the relaxation's first steps, and DFT finished it. No distortion of lower symmetry was looked for, except any that an order of spins or orbitals brings, so the crystal may be unstable against one.", "The hull is built from a list of measured and predicted phases of these elements, in the same method. Most of those were relaxed by a learned potential and then loosely by DFT, which in a few left the potential's cell as it was.", "In our tests the cohesive energies of 22 transition metals missed by 0.4 eV per atom on average, and a compound carries its elements' errors in proportion.", "The states at the Fermi level are averaged over about 0.1 eV.", "The formation energy is relative to bcc V, antiferromagnetic δ-Mn (lower in r²SCAN than its usual form) and ferromagnetic bcc Fe.", "r²SCAN puts the magnetic metals Cr, Fe and Co too low in energy beside many of their compounds, so one that has been made can seem unstable, most of all where that element is among its competing phases. In our tests, the formation energies of CoSb, Co₂P, Zr₂Co, HfCo₂, FeGe, FeSi and Cr₃Si lay about 0.1 to 0.2 eV per atom above measured ones, but those of Pt's alloys with Cr or Fe (CrPt₃, FePt, FePt₃ and Fe₃Pt) lay about as far below.", "r²SCAN can give a metal moments that are too large, or that the real one lacks, and can choose the wrong order."], "values": {"formation_energy_eV_per_atom": -0.02, "energy_above_hull_meV_per_atom": 107, "cohesive_energy_eV_per_atom": 4.33, "band_gap_eV": 0.0, "states_at_fermi_level_per_eV_per_atom": 0.71, "unenhanced_sommerfeld_coefficient_mJ_per_K2_per_mol_of_atoms": 1.68, "density_g_per_cm3": 7.4, "volume_Å3_per_atom": 12.21, "magnetic_order": "ferrimagnetic", "kind_of_order_is_decided_in_this_method": true, "net_moment_μB_per_formula_unit": 5.18, "dimensions_of_bonding": 3, "is_polar": false, "nearest_neighbours_Å": {"Mn–Fe": 2.51, "V–Fe": 2.51}, "neighbours": {"V": "8 Fe at 2.51 Å, 4 Mn at 2.84 Å and 2 V at 3.03 Å", "Mn": "8 Fe at 2.51 Å, 4 V at 2.84 Å and 2 Mn at 3.03 Å", "Fe": "4 V at 2.51 Å, 4 Mn at 2.51 Å and 4 Fe at 2.84 Å"}, "lowest_mixture_of_other_formulas": [{"formula": "VFe7", "space_group": "I4/mmm", "share_of_atoms": 0.571, "formation_energy_eV_per_atom": -0.08, "structure_is_from": "our own calculations"}, {"formula": "VMn2", "space_group": "I4/mmm", "share_of_atoms": 0.214, "formation_energy_eV_per_atom": -0.161, "structure_is_by_analogy": true}, {"formula": "VMn", "space_group": "Pm-3m", "share_of_atoms": 0.214, "formation_energy_eV_per_atom": -0.224, "structure_is_from": "the Materials Project"}], "energy_above_that_mixture_meV_per_atom": 107}, "structure": {"cell": {"a": 4.018, "c": 3.026}, "sites": [["V", "1a", 0, 0, 0], ["Mn", "1c", 0.5, 0.5, 0], ["Fe", "2e", 0, 0.5, 0.5]], "relaxed_in": "r²SCAN", "before_relaxation": {"source": "a calculated one from the Alexandria database", "space_group": "P4/mmm", "cell": {"a": 3.973, "c": 2.942}, "sites": [["V", "1a", 0, 0, 0], ["Mn", "1c", 0.5, 0.5, 0], ["Fe", "2e", 0, 0.5, 0.5]]}}, "notes_on_the_results": {"notes": ["Another structure of this formula, one built by analogy with a form of VMnRu₂, in space group Fm-3m, lies 6 meV per atom above the crystal."]}, "run_times": {"relaxation_and_ground_state": ["The learned potential PET-OMat, first guess at the structure, which DFT may not use (4 atoms): 7 s on 4 vCPUs (AMD EPYC).", "r²SCAN single point, 2 runs (4 atoms, spin-polarised): 9 s (180 k-points) and 15 s (588 k-points, light settings) on 4 vCPUs (Intel Xeon).", "r²SCAN relaxation (4 atoms, 784 k-points, spin-polarised, 8 steps): 22 s on 4 vCPUs (Intel Xeon).", "r²SCAN relaxation, 3 runs (spin-polarised): from 18 s (8 atoms, 448 k-points, 5 steps) to 24 s (8 atoms, 384 k-points, 8 steps) on 16 vCPUs (Intel Xeon), summing to 63 s.", "r²SCAN single point, 17 runs (light settings): from 5 s (4 atoms, 576 k-points, spin-polarised) to 13 s (8 atoms, 288 k-points, spin-polarised) on 4 vCPUs (Intel Xeon), summing to 2.6 min.", "r²SCAN single point (8 atoms, 10×10×10 k-mesh, spin-polarised): 41 s on 16 vCPUs (Intel Xeon).", "r²SCAN single point with band energies (4 atoms, 4,312 k-points, bands at 373 k-points, spin-polarised): 10 s on 16 vCPUs (Intel Xeon).", "Together these used 44 vCPU-minutes."]}}